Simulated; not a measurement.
{"formula": "Ca3AgAu6Ge4", "space_group": "Imm2", "property": "orbital make-up of the electronic states", "method": {"name": "r²SCAN, with Löwdin's projections of the states", "program": "our DFT code", "known_error": "In our tests on 61 crystals, our DFT code and VASP agreed within 0.05 eV on a centre and 1 point on a share nine times in ten, but another choice of orbitals often changes a share by 10 to 60% of itself, and typically moves a centre by 0.1 eV, or by 0.3 for an early metal's d and 0.7 for a metal's p."}, "notes": ["Our DFT code projects the states on free atoms' orbitals, made orthogonal by Löwdin's method, and our own script averages over energy, so counts and shares are approximate.", "A shell's centre is the mean energy of the middle 80% of its filled states, over all its element's atoms, and its marks are the means around their 10% and 90% points. Its count includes its share of the bonds, so a formally empty shell has one too.", "Energies are from the Fermi level, and states are counted down to −12 eV, or −17 for Ge 4s and Ge 4p. A shell may have gaps between its marks, so its centre is a mean and needn't be a level. Weight in a distant band can pull a mark far out, and the centre too.", "Densities of states are of both spins, and are converged to about 5%, except beside narrow peaks and in dips. Those at the Fermi level are averaged over about 0.1 eV, so beside a steep edge they take in its tail.", "The rest of the states lies in shells that aren't named, such as most elements' outer s, or in no orbital, as between the atoms. Most metals' empty p shells aren't projected on, so their neighbours' counts and shares take in part of that weight.", "The empty d shell of Ca is projected on for the shares, and not for the counts.", "The d shell of Ca is wide enough to take in part of the neighbours' states, so its weight at the Fermi level can be too high.", "These states are calculated without spin–orbit coupling, which would split Au 5d."], "structure": {"cell": {"a": 4.426, "b": 13.209, "c": 9.588}, "sites": [["Ca", "2a", 0, 0, 0], ["Ca", "4d", 0, 0.3074, 0.0024], ["Ag", "2b", 0, 0.5, 0.1961], ["Au", "2a", 0, 0, 0.5017], ["Au", "2b", 0, 0.5, 0.8125], ["Au", "4d", 0, 0.1341, 0.7388], ["Au", "4d", 0, 0.3423, 0.6178], ["Ge", "4d", 0, 0.1324, 0.2756], ["Ge", "4d", 0, 0.3203, 0.3551]], "relaxed_in": "r²SCAN", "starting_structure": "a calculated one, made by putting other elements into a structure from the Materials Project or the Crystallography Open Database and relaxing it with the learned potential PET-OMat"}, "values": {"filled_shells": {"Ag 4d": {"electrons_per_atom": 9.8, "centre_eV": -4.86, "lower_mark_eV": -6.2, "upper_mark_eV": -3.5}, "Au 5d": {"electrons_per_atom": 9.7, "centre_eV": -4.86, "lower_mark_eV": -6.2, "upper_mark_eV": -3.2}, "Ge 4s": {"electrons_per_atom": 1.6, "centre_eV": -8.71, "lower_mark_eV": -10.9, "upper_mark_eV": -2.5}, "Ge 4p": {"electrons_per_atom": 3.3, "centre_eV": -3.4, "lower_mark_eV": -6.9, "upper_mark_eV": -0.6}}, "states_at_the_fermi_level_per_eV_per_atom": 0.31, "mean_states_per_eV_per_atom_in_ranges_from_the_fermi_level": {"−1.5 to 0 eV": 0.36, "−0.3 to 0 eV": 0.4, "0 to 0.3 eV": 0.25, "0 to 1.5 eV": 0.29}, "shares_at_the_fermi_level_percent": {"Ge 4p": 36, "Ca 3d": 20, "Au 5d": 12, "Ge 4s": 4, "Ag 4d": 2, "the rest": 27}, "states_at_the_fermi_level_per_eV_per_atom_of_its_element": {"Ca 3d": 0.28, "Ag 4d": 0.071, "Au 5d": 0.083, "Ge 4s": 0.048, "Ge 4p": 0.38}}, "ground_state": {"method": "r²SCAN", "program": "our DFT code", "energy_above_hull_meV_per_atom": 20, "magnetic_order": "none"}, "notes_on_the_results": {"notes": ["Within 1.5 eV of the Fermi level the density of states, per eV and atom and averaged over about 0.1 eV, is highest (0.46) at −1.45 eV. Within 1.5 eV of the Fermi level it is lowest (0.22) at +0.25 eV."]}, "run_times": {"this_property": ["Our DFT code, r²SCAN single point with density of states, 2 runs (14 atoms, 9×9×9 k-mesh, 16×16×16 k-mesh for the density of states): 3.7 to 4.2 min each on 16 vCPUs (AMD EPYC).", "Of these, the runs added for the analysis of the shells (methods run: r²SCAN) used 67 vCPU-minutes.", "Of these, the runs added for the analysis of the Fermi level (methods run: r²SCAN) used 59 vCPU-minutes.", "A calculation may also rest on runs that weren't added for it."]}}